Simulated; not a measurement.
{"material": "amorphous Ge₅₅Ti₄₅ oxide", "family": "optical oxide films and glasses", "design": {"base": "Ge", "second": "Ti", "second_percent": 45, "third": null, "third_percent": 0, "fourth": null, "fourth_percent": 0}, "nominal_atomic_percent": {"Ge": 18.33, "O": 66.67, "Ti": 15.0}, "method": "One cell of this glass, which learned potentials quenched from the melt and DFT then relaxed. One cell's values scatter about the glass's. Springs kept the hot anions from pairing. So fast a quench leaves more disorder than a real glass has, and the composition may really crystallise or unmix. VASP then calculated the cells in r²SCAN+rVV10 at one k-point, without spin. A cell counts as relaxed if no force is over 0.15 eV/Å. A learned potential proposes how the ions follow a strain or a field, and directions in which it slides are pinned. That can leave one cell's modulus a fifth too high. The moduli are Voigt's averages, an upper bound. Neighbours are counted within 1.32 times the cation's usual distance to its three nearest anions, and their means are over the cations. The mean bond length averages each kind of bond's median. The formation energy is from the elements' crystals and molecules, whose runs had their own cutoff and k-meshes, with no correction. The electrons' responses are plain r²SCAN's. The spectrum is of independent electrons on a finer mesh, with the empty bands raised by HSE06's shift. Tauc's line is fitted where α is 30,000 to 200,000 per cm, and no gap is given where it ends well below the cells' lowest transitions. The index is at 633 nm, from ε∞ in a finite field, with that spectrum's dispersion.", "check_against_measurements": {"summary": "Against measurements on dense films and bulk glasses of oxides and oxynitrides, this method's mean error, and its root-mean-square error in a change, were: density 1% low and 5% (45 cases); Young's modulus 18% low and 21% (29 cases); index 1% high and 3% (34 cases); dielectric constant κ 3% low and 37% (76 cases); Tauc gap 13% low and 23% (31 cases, and 1 with no value). Over amorphous materials of all sorts, they were 1% high and 2% for 50 bond lengths, and 1% high and 13% for 53 coordination numbers. No formation energy or thermal conductivity was compared.", "properties": {"density": {"bar": "met", "least_change_taken_as_resolved": "12%"}, "Young's modulus": {"bar": "missed, with an error in a change of 21% (23% among films), against a bar of 11% and 64% for predicting no change", "least_change_taken_as_resolved": "26%"}, "refractive index": {"bar": "missed, with an error in a change of 4.1% among films, against a bar of 3.5% and 19% for predicting no change", "least_change_taken_as_resolved": "7%"}, "dielectric constant κ": {"bar": "missed, with an error in a change of 37% (45% among films), against a bar of 15% and 90% for predicting no change", "least_change_taken_as_resolved": "57%"}, "Tauc gap": {"bar": "missed, with an error in a change of 23%, against a bar of 9% and 39% for predicting no change", "least_change_taken_as_resolved": "26%"}, "mean bond length": {"bar": "missed, with an error in a change of 2.7% among films, against a bar of 2% and 22% for predicting no change", "least_change_taken_as_resolved": "4%"}, "mean coordination number": {"bar": "missed, with an error in a change of 13% (15% among films), against a bar of 10% and 69% for predicting no change", "least_change_taken_as_resolved": "17%"}}}, "atoms_in_the_cell": {"Ge": 19, "O": 68, "Ti": 15}, "density_g_per_cm3": 3.721, "youngs_modulus_gpa": 54.132, "mean_coordination": 4.529, "mean_bond_length_angstrom": 1.825, "formation_energy_ev_per_atom": -2.389, "static_dielectric_constant": 10.853, "refractive_index": 1.914, "tauc_gap_ev": 4.461, "bulk_modulus_gpa": 39.473, "shear_modulus_gpa": 21.288, "electronic_dielectric_constant": 3.523, "hse06_gap_between_levels_at_gamma_ev": 4.437, "failures": [], "structure_from_the_learned_potential": {"cubic_cell_side_angstrom": 11.29, "positions_angstrom": {"Ge": [[4.453, 0.516, 9.074], [10.014, 5.0, 10.703], [7.069, 1.42, 1.749], [10.059, 6.567, 6.98], [0.02, 7.483, 9.595], [0.685, 4.1, 6.806], [9.092, 9.121, 5.379], [7.258, 5.263, 7.416], [0.316, 7.607, 1.384], [4.846, 1.103, 5.813], [9.49, 5.811, 2.376], [9.384, 10.931, 7.885], [7.474, 0.41, 10.169], [6.349, 8.163, 5.914], [4.613, 7.842, 10.711], [4.078, 8.917, 7.726], [10.086, 3.409, 4.312], [6.96, 5.721, 10.566], [1.213, 10.492, 1.443]], "O": [[1.607, 1.269, 5.402], [10.155, 7.416, 2.348], [6.875, 2.905, 2.733], [6.449, 4.543, 0.45], [0.378, 3.57, 5.122], [5.65, 9.361, 7.012], [7.493, 8.792, 4.762], [1.976, 9.762, 4.242], [4.558, 9.426, 0.111], [1.483, 8.795, 1.81], [5.97, 4.697, 4.235], [8.622, 9.668, 6.992], [6.359, 3.909, 6.708], [9.842, 3.522, 9.856], [2.878, 11.068, 1.86], [8.37, 0.451, 2.364], [4.62, 1.437, 7.571], [0.356, 5.783, 6.986], [8.321, 0.789, 8.667], [1.411, 8.402, 9.121], [6.495, 1.358, 5.318], [10.237, 1.998, 3.385], [1.108, 10.413, 7.178], [3.793, 4.052, 8.936], [11.289, 2.811, 7.724], [0.722, 0.309, 2.797], [5.935, 11.1, 9.592], [10.055, 7.593, 8.383], [10.042, 5.07, 3.832], [7.755, 5.932, 2.42], [8.666, 6.099, 10.51], [2.899, 1.951, 3.35], [3.121, 8.492, 6.386], [7.309, 1.734, 0.012], [5.653, 0.445, 1.854], [10.37, 1.055, 10.745], [3.321, 4.172, 0.696], [4.823, 5.844, 2.391], [6.565, 5.072, 8.995], [10.045, 4.7, 1.133], [3.954, 11.165, 5.05], [4.3, 7.747, 8.987], [6.243, 7.26, 10.922], [2.368, 3.651, 6.67], [10.527, 10.339, 1.486], [9.931, 7.582, 5.57], [5.126, 7.497, 4.89], [1.127, 0.935, 8.813], [1.214, 6.113, 1.521], [4.194, 5.451, 6.259], [9.006, 5.165, 7.205], [3.778, 1.536, 10.29], [1.3, 3.139, 10.418], [8.378, 10.375, 10.85], [9.887, 10.281, 4.382], [10.824, 8.202, 11.142], [3.443, 6.854, 0.247], [1.071, 10.582, 10.954], [10.212, 0.622, 6.711], [3.426, 10.387, 8.651], [10.54, 10.212, 9.06], [0.16, 5.791, 10.038], [7.06, 6.91, 6.893], [8.552, 3.262, 5.158], [4.299, 2.784, 5.441], [2.957, 7.059, 3.773], [4.544, 9.285, 3.115], [2.936, 4.609, 3.767]], "Ti": [[6.797, 3.141, 4.915], [11.216, 2.306, 9.662], [4.23, 3.951, 7.133], [10.036, 0.182, 3.014], [1.317, 10.263, 8.978], [3.117, 3.262, 10.431], [2.512, 3.079, 4.599], [10.203, 10.577, 10.969], [6.364, 4.815, 2.277], [3.024, 5.732, 1.585], [2.283, 0.234, 3.979], [3.392, 8.654, 4.494], [4.531, 10.317, 1.71], [0.691, 0.87, 6.961], [4.313, 5.85, 4.362]]}}, "structure_relaxed_by_dft": {"cubic_cell_side_angstrom": 11.245, "positions_angstrom": {"Ge": [[4.411, 0.504, 9.082], [9.976, 4.971, 10.709], [7.05, 1.428, 1.743], [10.027, 6.557, 6.919], [0.009, 7.452, 9.546], [0.696, 4.106, 6.797], [9.077, 9.101, 5.305], [7.261, 5.223, 7.362], [0.297, 7.608, 1.395], [4.832, 1.066, 5.829], [9.425, 5.827, 2.402], [9.344, 10.897, 7.83], [7.449, 0.416, 10.127], [6.344, 8.14, 5.875], [4.555, 7.789, 10.655], [4.04, 8.857, 7.68], [10.034, 3.418, 4.301], [6.926, 5.699, 10.531], [1.233, 10.47, 1.406]], "O": [[1.613, 1.274, 5.324], [10.081, 7.441, 2.358], [6.838, 2.893, 2.74], [6.386, 4.501, 0.438], [0.37, 3.572, 5.116], [5.621, 9.321, 6.985], [7.469, 8.766, 4.692], [1.956, 9.726, 4.19], [4.491, 9.393, 0.068], [1.505, 8.768, 1.782], [5.929, 4.671, 4.228], [8.586, 9.637, 6.922], [6.339, 3.862, 6.688], [9.782, 3.489, 9.868], [2.9, 11.03, 1.843], [8.345, 0.449, 2.356], [4.567, 1.435, 7.575], [0.394, 5.8, 6.958], [8.286, 0.804, 8.622], [1.402, 8.362, 9.053], [6.481, 1.305, 5.319], [10.229, 2.058, 3.298], [1.123, 10.389, 7.102], [3.766, 4.028, 8.946], [0.008, 2.827, 7.729], [0.75, 0.364, 2.742], [5.909, 11.046, 9.567], [9.974, 7.549, 8.353], [9.92, 5.103, 3.894], [7.685, 5.936, 2.399], [8.632, 6.083, 10.524], [2.984, 1.949, 3.327], [3.076, 8.438, 6.337], [7.297, 1.752, 0.011], [5.637, 0.445, 1.847], [10.323, 1.004, 10.697], [3.292, 4.141, 0.777], [4.796, 5.833, 2.387], [6.548, 5.073, 8.942], [10.001, 4.682, 1.194], [3.934, 11.091, 5.048], [4.264, 7.664, 8.926], [6.19, 7.23, 10.902], [2.371, 3.6, 6.657], [10.503, 10.292, 1.485], [9.942, 7.575, 5.502], [5.103, 7.459, 4.869], [1.128, 0.928, 8.762], [1.159, 6.092, 1.548], [4.187, 5.425, 6.265], [9.01, 5.116, 7.133], [3.738, 1.515, 10.312], [1.289, 3.105, 10.432], [8.327, 10.311, 10.809], [9.907, 10.275, 4.346], [10.764, 8.205, 11.087], [3.382, 6.819, 0.259], [1.104, 10.541, 10.878], [10.182, 0.655, 6.673], [3.401, 10.324, 8.622], [10.501, 10.161, 8.997], [0.167, 5.767, 10.031], [7.102, 6.878, 6.815], [8.506, 3.185, 5.142], [4.312, 2.759, 5.435], [2.946, 7.014, 3.692], [4.524, 9.241, 3.093], [2.925, 4.588, 3.774]], "Ti": [[6.752, 3.089, 4.896], [11.163, 2.29, 9.646], [4.223, 3.927, 7.146], [10.026, 0.226, 2.98], [1.305, 10.228, 8.921], [3.099, 3.252, 10.455], [2.521, 3.046, 4.588], [10.143, 10.477, 10.925], [6.314, 4.797, 2.262], [2.975, 5.728, 1.635], [2.324, 0.232, 3.911], [3.352, 8.603, 4.443], [4.54, 10.262, 1.674], [0.707, 0.889, 6.903], [4.312, 5.808, 4.357]]}}, "run_times": ["melt and quench on the learned potential PET-MAD-S 1.6 (with VASP's single points, to correct its pressure), 6 runs (99 to 102 atoms): 5,640 to 11,117 s each on 4 vCPUs (AMD EPYC, Intel Xeon).", "r²SCAN+rVV10 relaxation in VASP, 6 runs (99 to 102 atoms): 729 to 2,348 s each on 16 vCPUs (AMD EPYC, Intel Xeon).", "r²SCAN response to a field in VASP, 4 runs (99 to 102 atoms): 1,176 to 3,836 s each on 16 vCPUs (AMD EPYC, Intel Xeon).", "r²SCAN+rVV10 force constants in VASP, 4 runs (99 to 102 atoms): 1,493 to 1,600 s each on 16 vCPUs (AMD EPYC, Intel Xeon).", "r²SCAN+rVV10 elastic constants in VASP, 6 runs (99 to 102 atoms): 2,243 to 5,336 s each on 16 vCPUs (AMD EPYC, Intel Xeon).", "HSE06 levels in VASP, 4 runs (99 to 102 atoms): 237 to 423 s each on 16 vCPUs (AMD EPYC, Intel Xeon).", "r²SCAN optical spectrum in VASP, 4 runs (99 to 102 atoms): 670 to 1,785 s each on 16 vCPUs (AMD EPYC, Intel Xeon)."]}